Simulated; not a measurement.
{"formula": "Mg4TeSe3", "space_group": "R3m", "property": "point defect", "of": {"defect": "Se on Te's site"}, "method": {"name": "r²SCAN+rVV10 supercell at one k-point, searched from several starting structures in PBEsol, corrected for its size, and set against HSE06's band edges", "program": "VASP 6.6.1, with our DFT code for the band edges and the permittivity, and pydefect 0.10.1 for the correction", "known_error": "This sort of defect wasn't checked systematically, but donors' levels deeper than 0.1 eV were 0.4 eV from measured ones on average, and anion vacancies' 0.6 eV; formation energies were 0.5 eV off for Schottky and Frenkel pairs, nearly all in halides, and a like calculation of neutral oxygen vacancies was 0.8 eV off."}, "notes": ["Charges from +2 to −2 were calculated, in a supercell of 56 atoms whose images lie 11.3 Å apart. There, at one mean-value k-point, away from Γ, VASP relaxed 15 defect structures with PBEsol, and then, with r²SCAN+rVV10, the best at each charge that the defect held. A relaxation stops, often at its first step in the second functional, once it is predicted to gain under 4 meV more in the first or 8 meV in the second, and that gain is counted. One that runs out of steps may have up to 50 meV left. The size correction (after Kumagai and Oba) uses a static permittivity of 6.9.", "An electron that might trap itself beside it wasn't sought. Only the nearest neighbours are listed, so longer bonds may be left out. HSE06 often makes so wide a gap too narrow, by a few tenths of an eV or, in the widest, by over 2 eV, so levels may lie further from one edge or both than is given, and one just inside the true gap may be missed. The edges' error also passes into the formation energies of charged states, and of those with a shallow or localised carrier.", "The remaining notes are on the crystal's structure and ground state.", "The gap in r²SCAN+rVV10 is typically 20 to 30% too narrow, by our tests.", "With spin–orbit coupling a gap in r²SCAN+rVV10 is usually too narrow, so it needn't be nearer the real one than the gap without."], "caution": "Some of these results are doubtful; see the notes after them.", "structure": {"cell": {"a": 4.278, "c": 42.023}, "sites": [["Mg", "3a", 0, 0, 0], ["Mg", "3a", 0, 0, 0.2403], ["Mg", "3a", 0, 0, 0.4936], ["Mg", "3a", 0, 0, 0.7467], ["Te", "3a", 0, 0, 0.3065], ["Se", "3a", 0, 0, 0.0611], ["Se", "3a", 0, 0, 0.5547], ["Se", "3a", 0, 0, 0.8078]], "relaxed_in": "r²SCAN+rVV10", "starting_structure": "a calculated one, made by putting other elements into a structure from the Materials Project or the Crystallography Open Database and relaxing it with the learned potential PET-OMat"}, "values": {"host_band_gap_eV": 2.46, "stable_charges": [0], "transition_levels": [], "formation_energy_with_fermi_level_at_valence_band_top_eV": {"+1": 0.15, "0": -0.09}, "formation_energy_with_fermi_level_in_mid_gap_eV": -0.09, "growth_for_these_energies": {"favours_the_defect": "most", "chemical_potentials_from_elements_at_0_K_eV": {"Se": -0.98, "Te": -0.09}, "in_equilibrium_with": ["the phases into which the crystal would decompose, in its place", "solid MgSe from the Materials Project", "solid MgTe from the Materials Project"]}}, "ground_state": {"method": "r²SCAN+rVV10", "program": "our DFT code", "energy_above_hull_meV_per_atom": 37, "magnetic_order": "none"}, "notes_on_the_results": {"notes": ["Aligned by the mean electrostatic potential, HSE06's valence-band top lies 0.28 eV below r²SCAN+rVV10's, and its conduction-band bottom 0.03 eV above r²SCAN+rVV10's, whose gap is 2.15 eV with the supercell's settings. These values leave out spin–orbit coupling, which narrows the ground state's gap by 0.27 eV. Unless it is said below, a deep level stays put while those edges move, so its depth changes by that edge's shift.", "The defect is neutral at every Fermi level, with no level in the gap. No positive state was found to be stable in the gap (though the crossing (+1/0) lies only 0.24 eV inside the valence band).", "At a charge of 0, it has 4 Mg at 2.54 to 2.62 Å, where Te had 4 Mg at 2.72 to 2.78 Å.", "These energies put the crystal 37 meV per atom above its competing phases of other formulas, so it is taken as level with them, which narrows the chemical potentials' range or fixes them.", "At a charge of +2 at least one starting structure didn't settle, or rearranged the whole cell, and is left out.", "These numbers aren't settled, and are only for information. With the Fermi level at the valence-band top, the formation energy came out at 1.20 eV at a charge of +2.", "When neutral it costs about nothing, so it mixes freely with the host."]}, "run_times": {"this_property": ["Our DFT code, r²SCAN single point, 2 runs (8 atoms): 5 s (49 k-points) and 6 s (196 k-points) on 4 vCPUs (AMD EPYC 9R45).", "Our DFT code, r²SCAN single point with band energies, 3 runs (8 atoms): from 6 s (49 k-points, bands at 8 k-points) to 15 s (49 k-points, bands at 41 k-points) on 4 vCPUs, summing to 30 s.", "Our DFT code, HSE06 single point with band energies (8 atoms, 49 k-points, bands at 1 k-point): 48 s on 16 vCPUs (Intel Xeon).", "Our DFT code, r²SCAN DFPT Γ-point phonons, permittivity and Born charges with their ground state (8 atoms, 100 k-points, further k-points of its own for the field's response): 5 s on one H100 GPU.", "pydefect, finite-size charge corrections, 16 runs: 2 to 4 s each on 4 vCPUs, summing to 46 s.", "Its runs, timed or not, include those on the perfect crystal, and any on an element, but not those behind its hull of competing phases."]}}